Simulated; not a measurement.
{"formula": "CsAu", "space_group": "Pm-3m", "property": "relaxed structure and ground state", "method": {"name": "r²SCAN", "program": "ABINIT 10.8.3", "in_general": "The crystal is relaxed with density functional theory in ABINIT, a plane-wave PAW code, using r²SCAN, a meta-GGA functional, with spin. DFT starts from a learned potential's guess (PET-MAD or PET-OMat) where that lies near the starting structure, and from the starting structure too where the guess goes far. A few collinear magnetic orders are tried wherever a moment survives, and the relaxation keeps the starting symmetry unless such an order lowers it. All this is at 0 K, for perfectly ordered crystals, without zero-point energy, spin–orbit coupling, a Hubbard U or long-range dispersion forces. ABINIT's PAW files are the JTH set, which was made with PBE."}, "structure": {"cell": {"a": 4.284}, "sites": [["Cs", "1a", 0, 0, 0], ["Au", "1b", 0.5, 0.5, 0.5]], "relaxed_in": "r²SCAN", "starting_structure": "a measured one from the Crystallography Open Database", "before_relaxation": {"space_group": "Pm-3m", "cell": {"a": 4.258}, "sites": [["Cs", "1a", 0, 0, 0], ["Au", "1b", 0.5, 0.5, 0.5]]}}, "values": {"volume_Å3_per_atom": 39.32, "density_g_per_cm3": 6.97, "formation_energy_eV_per_atom": -0.357, "band_gap_eV": 1.31, "least_direct_gap_eV": 1.88, "magnetic_order": "none"}, "measured": ["Measured at 293 K: a = 4.258 Å (Zachwieja, Zeitschrift für anorganische und allgemeine Chemie 619, 1095, 1993; COD 1517937). The relaxed volume is 1.8% larger."], "notes_on_the_results": {"notes": ["Relaxed CsAu: space group Pm-3m, 2 atoms in the primitive cell, 39.32 Å³ per atom, 6.97 g/cm³", "Neighbours: Cs has 8 Au at 3.71 Å and 6 Cs at 4.28 Å. Au has 8 Cs at 3.71 Å [cube].", "Formation energy: −0.357 eV per atom, from bcc Cs (space group Im-3m) and fcc Au (space group Fm-3m).", "Magnetism: no moments survive from a start with parallel spins.", "Band gap (r²SCAN): 1.31 eV, indirect, from R to X. The least direct gap is 1.88 eV, at R."]}, "run_times": {"this_calculation": ["ABINIT, r²SCAN single point (2 atoms, 54 k-points, spin-polarised, light settings): 33 s on 16 vCPUs (AMD EPYC).", "The learned potential PET-OMat, finite-difference Hessian to precondition DFT's relaxation, 2 runs (2 atoms): 8 to 12 s each on 4 vCPUs (AMD EPYC).", "ABINIT, r²SCAN relaxation, 2 runs (2 atoms): 41 s (54 k-points, 2 steps) and 1.7 min (256 k-points, 3 steps) on 16 vCPUs (AMD EPYC).", "ABINIT, r²SCAN single point with band energies (2 atoms, 108 k-points, bands at 67 k-points): 39 s on 16 vCPUs (AMD EPYC).", "Together these used 59 vCPU-minutes."]}}